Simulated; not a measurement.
{"formula": "Sr3Mg7Zn4", "space_group": "C2/m", "property": "relaxed structure and formation energy", "method": {"name": "r²SCAN", "program": "dft", "known_error": "On alloys and other crystals with few anions or none in our tests, it missed measured formation enthalpies by 0.05 eV per atom and volumes by 1.5% on average. Its competing phases and elements may have used any of our builds. Put on one zero, their energies agreed within 0.13 meV per atom in nine of ten, but about one magnetic run in fifty ended in another state."}, "notes": ["A learned potential took the relaxation's first steps, and DFT finished it. No distortion of lower symmetry was looked for, except any that an order of spins or orbitals brings, so the crystal may be unstable against one.", "The hull is built from a list of measured and predicted phases of these elements, in the same method. Most of those were relaxed by a learned potential and then loosely by DFT, which in a few left the potential's cell as it was.", "The states at the Fermi level are averaged over about 0.1 eV.", "A label such as Sr1 counts that element's sites, in the structure's order.", "The formation energy is relative to fcc Sr (ferromagnetic in r²SCAN, unlike the real metal; the moments lower that metal by about 8 meV per Sr atom), hcp Mg and hcp Zn.", "Our list of phases has no other structure of this formula, so none was compared."], "values": {"formation_energy_eV_per_atom": -0.131, "energy_above_hull_meV_per_atom": 24, "cohesive_energy_eV_per_atom": 1.79, "band_gap_eV": 0.0, "states_at_fermi_level_per_eV_per_atom": 0.57, "unenhanced_sommerfeld_coefficient_mJ_per_K2_per_mol_of_atoms": 1.35, "density_g_per_cm3": 3.28, "volume_Å3_per_atom": 25.15, "magnetic_order": "none", "dimensions_of_bonding": 3, "is_polar": false, "nearest_neighbours_Å": {"Mg–Zn": 2.8, "Sr–Zn": 3.34}, "neighbours": {"Sr1": "6 Zn (2 at 3.36 and 4 at 3.59 Å) and 10 Mg (2 at 3.63, 4 at 3.82 and 4 at 3.83 Å)", "Sr2": "4 Zn (2 at 3.34 and 2 at 3.35 Å) and 10 Mg at 3.42 to 3.70 Å", "Mg1": "2 Zn at 2.84 Å (180° apart), 6 Mg (4 at 3.19 and 2 at 3.23 Å) and 4 Sr at 3.70 Å [cuboctahedron]", "Mg2": "3 Zn (2 at 2.80 and 1 at 2.92 Å), 5 Mg (3 at 3.23 and 2 at 3.60 Å) and 4 Sr (1 at 3.44, 2 at 3.48 and 1 at 3.63 Å)", "Mg3": "4 Zn (2 at 2.86, 1 at 2.89 and 1 at 2.95 Å), 1 Mg at 3.04 Å and 5 Sr (2 at 3.42, 1 at 3.44 and 2 at 3.83 Å) [2 more Mg at 3.59 Å]", "Mg4": "3 Zn (1 at 2.82 and 2 at 2.97 Å), 5 Mg (1 at 3.04, 2 at 3.19 and 2 at 3.23 Å) and 4 Sr (1 at 3.51, 1 at 3.61 and 2 at 3.82 Å)", "Zn1": "6 Mg at 2.84 to 2.97 Å and 3 Sr (2 at 3.34 and 1 at 3.36 Å)", "Zn2": "5 Mg at 2.80 to 2.92 Å and 4 Sr (2 at 3.35 and 2 at 3.59 Å)"}, "lowest_mixture_of_other_formulas": [{"formula": "SrMg2Zn", "space_group": "Cmcm", "share_of_atoms": 0.749, "formation_energy_eV_per_atom": -0.156, "structure_is_from": "Alexandria"}, {"formula": "SrMg9Zn2", "space_group": "I4_1/amd", "share_of_atoms": 0.148, "formation_energy_eV_per_atom": -0.096, "structure_is_from": "Alexandria"}, {"formula": "SrMgZn5", "space_group": "Pnma", "share_of_atoms": 0.103, "formation_energy_eV_per_atom": -0.232, "structure_is_by_analogy": true}], "energy_above_that_mixture_meV_per_atom": 24}, "structure": {"cell": {"a": 17.381, "b": 4.734, "c": 10.286, "beta": 123.69}, "sites": [["Sr", "2a", 0, 0, 0], ["Sr", "4i", 0.3038, 0, 0.2988], ["Mg", "2c", 0, 0, 0.5], ["Mg", "4i", 0.1564, 0, 0.4224], ["Mg", "4i", 0.321, 0, 0.9816], ["Mg", "4i", 0.4953, 0, 0.7035], ["Zn", "4i", 0.1191, 0, 0.8308], ["Zn", "4i", 0.3378, 0, 0.7171]], "relaxed_in": "r²SCAN", "before_relaxation": {"source": "a calculated one from the Alexandria database", "space_group": "C2/m", "cell": {"a": 17.559, "b": 4.624, "c": 10.657, "beta": 123.88}, "sites": [["Sr", "2a", 0, 0, 0], ["Sr", "4i", 0.3062, 0, 0.2998], ["Mg", "2c", 0, 0, 0.5], ["Mg", "4i", 0.1596, 0, 0.4241], ["Mg", "4i", 0.3215, 0, 0.9841], ["Mg", "4i", 0.4926, 0, 0.7033], ["Zn", "4i", 0.1163, 0, 0.8277], ["Zn", "4i", 0.3381, 0, 0.7264]]}}, "notes_on_the_results": {"notes": ["No moments survive from a start with parallel spins. The first, coarse run had moments, which died in the relaxation."]}, "run_times": {"relaxation_and_ground_state": ["The learned potential PET-MAD, first guess at the structure, which DFT may not use (14 atoms): 13 s on 4 vCPUs (AMD EPYC).", "r²SCAN single point, 2 runs (14 atoms): 15 s (96 k-points, light settings) and 30 s (36 k-points, spin-polarised) on 4 vCPUs (AMD EPYC).", "r²SCAN single point, 2 runs (14 atoms): 13 s (96 k-points, spin-polarised, light settings) and 14 s (288 k-points) on 16 vCPUs (AMD EPYC).", "r²SCAN relaxation, 2 runs (14 atoms, 120 k-points, spin-polarised, 7 steps): 43 to 50 s each on 16 vCPUs (AMD EPYC).", "r²SCAN single point with band energies (14 atoms, 135 k-points, bands at 218 k-points): 28 s on 16 vCPUs (AMD EPYC).", "Together these used 43 vCPU-minutes."]}}